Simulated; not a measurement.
{"material": "amorphous SiO₂/largely crystalline HfO₂ with an oxide layer of 50% Ga and 50% Tc", "family": "dipole layers between amorphous silica and largely crystalline hafnia", "design": {"dopant": "Ga", "codopant": "Tc", "share": 50}, "added_cations_1e14_per_cm2": {"Ga": 3.63, "Tc": 3.63}, "method": "Learned potentials made this structure. NEP89 quenched the two films, and PET-MAD relaxed them, and then, with every mass set to 25 u, melted the middle of the stack at 5000 K, held it at 3200 K for 4.5 ps, cooled it to 1400 K in 9 ps and then to 100 K, and relaxed it. r²SCAN at 500 eV (PAW, Γ point, dipole correction) then relaxed it for up to 12 steps, towards 0.12 eV/Å. Atoms tagged 0 stayed where the potentials put them, and those tagged 2 moved as one body. The undoped stacks' and crystalline oxides' values were calculated beforehand in the DFT code, with the same PAW files. A threshold shift is the vacuum step of a blank, which is the same stack with a layer of HfO₂, less this stack's. In trials with Tc alone, no chain of bonds joined the silica to the hafnia in 8 of 11 cells. The shift of such a cell is that of two separate faces with the oxide between them, and not of a bonded gate stack.", "check_against_measurements": "This method missed its check: for six elements, differences between mean shifts were 0.32 V off, where 0.25 was allowed and predicting no change gives 0.44. That supports a large change's direction, and not its size. The other quantities are unchecked. No measured shift was compared for Ga. No measured shift was compared for Tc.", "limits": "There is no silicon channel, gate metal or fixed charge, and the layer was put at the interface by hand. The potentials have no explicit long-range electrostatics. PET-MAD's energies favour large dipoles more than r²SCAN's do, so it probably exaggerates differences between layers. The slab's free faces can set its gap. The melt's height is fixed by an assumed volume for each oxide, which the added thickness mostly repeats.", "note": "This is one small glass. Its step scatters from glass to glass by 0.6 to 1.2 V, depending on the layer, so only the mean of many is a prediction. A state's shares are as the DFT code divides it among the atoms, and another division would give other shares.", "zero_of_the_shifts": "The blank only adds HfO₂ to HfO₂, which should shift nothing, yet its vacuum step lies 0.26 ± 0.05 V from that of the stack with no layer, for an unknown cause. So the zero of these shifts is unsure by about that much, and those from the blank were mostly more negative than the measured ones. This layer's mean shift is negative from the blank and positive from the stack with no layer, so the calculation doesn't show which way it moves a threshold.", "threshold_shift_of_all_cells_V": {"mean": -0.066, "standard_error": 0.079, "cells": 108, "mean_from_the_stack_with_no_layer": 0.228}, "r2SCAN": {"vacuum_step_hafnia_less_silica_eV": -0.338, "slab_gap_eV": 0.98, "highest_filled_state_shares": {"O": 0.96, "Si": 0.0, "Hf": 0.04, "Ga": 0.0, "Tc": 0.0}, "lowest_empty_state_shares": {"O": 0.48, "Si": 0.01, "Hf": 0.01, "Ga": 0.01, "Tc": 0.5}, "threshold_shift_V": -1.364, "largest_force_left_eV_per_angstrom": 0.092, "dopants": {"Ga": {"effective_coordination_number": 4.15, "oxygen_bond_angstrom": 1.874, "share_of_its_oxygens_on_Si": 0.44, "share_of_its_oxygens_on_Hf": 0.31}, "Tc": {"effective_coordination_number": 3.84, "oxygen_bond_angstrom": 1.719, "share_of_its_oxygens_on_Si": 0.12, "share_of_its_oxygens_on_Hf": 0.19}}, "Si_O_Si_bridges": 44, "oxygens_on_one_Si": 9, "O_O_bonds": 0}, "structure_from_the_learned_potentials": {"cell_angstrom": [10.5, 10.5, 30.0], "elements": "O O O O O Si Si Si Si O Si Si O O O O O O O O Si Si O O Si Si O O O O Si O O Si Si O O Si O O Si Si Si Si O Si O O O O O O Si Si O O O Si O O O O O Si O O O O O Si O O Hf O Hf Hf Hf Hf O O O O O O O O O O O Hf O O O O O O O O O O O O O O Hf Hf Hf O O O O O Hf Hf Hf O O O O O Hf Hf Hf Hf Hf Hf O Hf O Hf Hf O O O O O Hf Hf O O Hf O O O O Ga O O O O O O O Tc Tc O Ga O Ga O Ga O Tc O O O O O O O Tc O", "tags": "0110100111100100111001010110001111000011111110111000011100000000001110012211112111212112212221211212122112122121212112121221222211221111212221121111111111111111111111111111", "positions_angstrom": [[1.5, 6.109, 8.369], [0.018, 2.665, 11.119], [0.501, 0.061, 11.476], [9.453, 1.032, 5.042], [2.722, 6.004, 14.06], [4.208, 8.184, 6.048], [9.647, 2.476, 5.837], [3.228, 7.56, 14.054], [9.618, 6.852, 11.465], [4.132, 9.728, 10.596], [8.074, 4.546, 9.215], [3.072, 6.487, 8.236], [7.533, 4.379, 7.739], [10.352, 7.603, 12.646], [8.498, 3.562, 5.424], [2.8, 2.696, 7.362], [2.193, 1.31, 9.646], [7.78, 8.606, 17.077], [5.579, 7.639, 10.86], [9.347, 2.106, 7.4], [7.524, 4.675, 6.152], [0.159, 3.953, 12.096], [7.769, 8.031, 7.481], [1.717, 4.426, 12.125], [6.704, 9.218, 7.511], [10.453, 6.424, 8.625], [8.072, 7.294, 11.585], [3.265, 4.152, 5.277], [8.193, 6.123, 5.768], [9.105, 8.671, 5.241], [2.717, 4.543, 13.39], [6.429, 2.884, 12.26], [9.411, 0.655, 9.512], [7.226, 2.087, 11.11], [9.963, 10.041, 5.554], [0.976, 9.902, 5.034], [5.645, 8.907, 6.326], [2.952, 1.328, 8.226], [6.203, 1.021, 10.438], [3.35, 8.652, 20.05], [6.706, 6.57, 11.151], [3.943, 7.975, 10.996], [9.878, 1.171, 10.987], [5.784, 4.172, 12.962], [9.74, 5.211, 11.646], [2.338, 2.895, 5.805], [8.46, 1.262, 11.787], [3.486, 6.923, 9.776], [7.114, 5.654, 9.876], [3.351, 7.867, 7.401], [0.69, 3.065, 5.673], [9.98, 10.101, 7.176], [4.397, 5.188, 5.915], [5.261, 10.483, 9.65], [5.997, 9.252, 8.945], [6.253, 5.549, 12.336], [5.934, 4.643, 5.712], [2.359, 10.478, 5.65], [3.961, 5.355, 7.484], [3.424, 9.337, 5.228], [2.252, 0.192, 7.282], [2.692, 1.472, 5.055], [4.458, 0.77, 8.49], [8.807, 7.499, 6.374], [10.143, 7.243, 7.237], [4.354, 6.725, 5.3], [10.198, 7.275, 9.986], [9.604, 5.052, 8.9], [7.858, 3.143, 10.031], [9.003, 0.622, 7.958], [7.481, 0.161, 7.528], [2.156, 8.612, 11.194], [4.02, 4.928, 24.537], [5.17, 3.177, 24.962], [7.813, 6.821, 18.581], [10.055, 1.504, 21.024], [10.273, 4.888, 20.911], [4.328, 1.175, 17.252], [10.42, 3.186, 24.966], [5.817, 10.153, 21.188], [5.491, 7.874, 18.46], [0.78, 1.396, 19.388], [2.728, 3.184, 24.912], [2.814, 2.5, 17.764], [5.49, 4.928, 23.148], [0.569, 9.258, 16.558], [5.357, 9.976, 16.439], [5.489, 8.43, 23.145], [10.416, 10.185, 24.96], [3.947, 8.299, 17.298], [7.974, 10.184, 24.911], [8.017, 8.433, 22.954], [5.491, 1.431, 23.143], [2.249, 7.236, 17.838], [2.725, 10.181, 24.908], [0.304, 1.495, 16.168], [1.367, 4.896, 19.549], [2.769, 1.436, 22.953], [9.531, 6.676, 17.567], [2.767, 8.435, 22.948], [8.963, 10.386, 20.782], [5.167, 10.18, 24.958], [5.165, 6.678, 24.96], [6.728, 5.256, 19.16], [2.303, 6.798, 19.914], [1.355, 10.186, 23.435], [5.195, 1.543, 20.665], [8.018, 4.932, 22.956], [10.416, 6.682, 24.962], [6.689, 3.364, 17.262], [7.973, 6.686, 24.911], [4.302, 4.989, 16.732], [6.609, 3.18, 23.436], [9.426, 8.506, 20.927], [1.358, 3.186, 23.437], [6.806, 5.927, 16.581], [9.138, 6.411, 20.238], [8.02, 1.436, 22.955], [0.98, 10.202, 21.396], [7.977, 3.184, 24.913], [5.601, 4.883, 20.69], [4.018, 8.429, 24.534], [9.268, 8.433, 24.539], [2.272, 2.971, 19.694], [6.604, 6.68, 23.436], [9.271, 4.932, 24.54], [2.724, 6.685, 24.904], [4.023, 1.43, 24.536], [4.076, 6.207, 20.316], [1.962, 10.177, 19.691], [6.606, 10.181, 23.436], [0.239, 8.435, 23.149], [1.128, 3.105, 21.39], [6.369, 3.083, 21.33], [6.303, 6.713, 21.399], [4.122, 3.483, 20.22], [9.272, 1.435, 24.54], [5.46, 8.284, 20.474], [0.241, 1.439, 23.149], [2.769, 4.93, 22.951], [1.354, 6.684, 23.433], [9.122, 3.872, 16.056], [1.202, 4.366, 16.662], [0.239, 4.934, 23.147], [0.478, 8.551, 19.388], [2.977, 3.594, 16.254], [0.213, 10.439, 13.976], [2.13, 3.575, 14.574], [2.032, 8.651, 14.134], [3.967, 7.692, 12.625], [9.223, 3.26, 20.584], [6.321, 4.204, 14.525], [3.247, 1.112, 20.239], [0.048, 4.331, 15.315], [7.08, 9.672, 15.928], [5.554, 1.334, 18.743], [0.42, 7.751, 17.67], [4.185, 4.044, 12.961], [2.135, 10.266, 10.512], [7.641, 8.361, 19.884], [0.938, 8.987, 12.692], [2.654, 0.547, 15.371], [1.001, 0.119, 15.506], [7.936, 0.615, 15.884], [4.102, 7.756, 15.41], [10.383, 5.936, 14.896], [3.089, 10.061, 17.783], [4.601, 2.622, 15.899], [0.967, 6.713, 21.384], [10.24, 3.512, 13.625], [5.95, 4.468, 16.278], [7.127, 8.966, 14.408]]}, "structure_after_r2SCAN": {"cell_angstrom": [10.5, 10.5, 30.0], "elements": "O O O O O Si Si Si Si O Si Si O O O O O O O O Si Si O O Si Si O O O O Si O O Si Si O O Si O O Si Si Si Si O Si O O O O O O Si Si O O O Si O O O O O Si O O O O O Si O O Hf O Hf Hf Hf Hf O O O O O O O O O O O Hf O O O O O O O O O O O O O O Hf Hf Hf O O O O O Hf Hf Hf O O O O O Hf Hf Hf Hf Hf Hf O Hf O Hf Hf O O O O O Hf Hf O O Hf O O O O Ga O O O O O O O Tc Tc O Ga O Ga O Ga O Tc O O O O O O O Tc O", "tags": "0110100111100100111001010110001111000011111110111000011100000000001110012211112111212112212221211212122112122121212112121221222211221111212221121111111111111111111111111111", "positions_angstrom": [[1.5, 6.109, 8.369], [-0.002, 2.627, 11.06], [0.497, 0.048, 11.492], [9.453, 1.032, 5.042], [2.639, 5.966, 13.975], [4.208, 8.184, 6.048], [9.647, 2.476, 5.837], [3.162, 7.507, 14.047], [9.589, 6.793, 11.448], [4.132, 9.709, 10.598], [8.084, 4.528, 9.215], [3.072, 6.487, 8.236], [7.533, 4.379, 7.739], [10.396, 7.472, 12.62], [8.498, 3.562, 5.424], [2.8, 2.696, 7.362], [2.192, 1.298, 9.645], [7.679, 8.386, 17.087], [5.564, 7.6, 10.877], [9.347, 2.106, 7.4], [7.524, 4.675, 6.152], [0.11, 3.909, 12.041], [7.769, 8.031, 7.481], [1.656, 4.386, 12.075], [6.704, 9.218, 7.511], [10.448, 6.41, 8.616], [8.057, 7.271, 11.613], [3.265, 4.152, 5.277], [8.193, 6.123, 5.768], [9.105, 8.671, 5.241], [2.66, 4.502, 13.338], [6.369, 2.858, 12.177], [9.406, 0.611, 9.51], [7.22, 2.062, 11.075], [9.963, 10.041, 5.554], [0.976, 9.902, 5.034], [5.645, 8.907, 6.326], [2.952, 1.328, 8.226], [6.222, 0.977, 10.405], [3.249, 8.332, 19.842], [6.693, 6.537, 11.182], [3.927, 7.954, 11.01], [9.861, 1.134, 10.981], [5.725, 4.118, 12.925], [9.667, 5.146, 11.588], [2.338, 2.895, 5.805], [8.445, 1.244, 11.779], [3.484, 6.907, 9.776], [7.127, 5.62, 9.908], [3.351, 7.867, 7.401], [0.69, 3.065, 5.673], [9.98, 10.101, 7.176], [4.397, 5.188, 5.915], [5.252, 10.455, 9.641], [5.982, 9.222, 8.936], [6.24, 5.511, 12.363], [5.934, 4.643, 5.712], [2.359, 10.478, 5.65], [3.961, 5.355, 7.484], [3.424, 9.337, 5.228], [2.252, 0.192, 7.282], [2.692, 1.472, 5.055], [4.458, 0.77, 8.49], [8.807, 7.499, 6.374], [10.143, 7.243, 7.237], [4.354, 6.725, 5.3], [10.151, 7.25, 9.972], [9.611, 5.028, 8.874], [7.867, 3.106, 9.996], [9.003, 0.622, 7.958], [7.481, 0.161, 7.528], [2.145, 8.595, 11.171], [3.939, 4.59, 24.492], [5.089, 2.839, 24.917], [7.646, 6.502, 18.565], [9.959, 1.16, 20.997], [10.15, 4.541, 20.888], [4.24, 0.932, 17.24], [10.339, 2.848, 24.921], [5.652, 9.827, 21.137], [5.414, 7.556, 18.428], [0.652, 1.071, 19.321], [2.647, 2.846, 24.868], [2.705, 2.259, 17.706], [5.41, 4.59, 23.103], [0.47, 9.017, 16.56], [5.282, 9.757, 16.423], [5.409, 8.092, 23.1], [10.336, 9.847, 24.916], [3.796, 8.037, 17.373], [7.894, 9.846, 24.866], [7.936, 8.095, 22.909], [5.41, 1.093, 23.098], [2.095, 6.924, 17.772], [2.644, 9.843, 24.863], [-0.048, 1.217, 16.197], [1.243, 4.577, 19.502], [2.688, 1.098, 22.908], [9.357, 6.407, 17.515], [2.687, 8.097, 22.904], [8.906, 10.016, 20.774], [5.086, 9.842, 24.913], [5.084, 6.34, 24.916], [6.545, 4.927, 19.105], [2.148, 6.468, 19.857], [1.275, 9.848, 23.39], [5.05, 1.229, 20.656], [7.938, 4.594, 22.911], [10.335, 6.344, 24.917], [6.598, 3.09, 17.191], [7.893, 6.348, 24.866], [4.154, 4.735, 16.686], [6.528, 2.842, 23.391], [9.284, 8.124, 20.921], [1.278, 2.848, 23.392], [6.628, 5.681, 16.58], [9.005, 6.05, 20.185], [7.939, 1.098, 22.91], [0.953, 9.917, 21.353], [7.896, 2.846, 24.868], [5.454, 4.56, 20.67], [3.937, 8.091, 24.489], [9.187, 8.095, 24.494], [2.144, 2.651, 19.645], [6.524, 6.342, 23.392], [9.19, 4.594, 24.495], [2.643, 6.347, 24.859], [3.942, 1.092, 24.492], [3.933, 5.932, 20.324], [1.822, 9.874, 19.617], [6.526, 9.843, 23.391], [0.159, 8.097, 23.104], [1.016, 2.776, 21.343], [6.238, 2.764, 21.289], [6.194, 6.37, 21.359], [3.971, 3.177, 20.212], [9.191, 1.097, 24.495], [5.327, 7.943, 20.451], [0.16, 1.101, 23.105], [2.688, 4.592, 22.906], [1.273, 6.346, 23.388], [8.94, 3.796, 15.913], [1.028, 4.022, 16.636], [0.159, 4.596, 23.102], [0.366, 8.211, 19.369], [2.871, 3.338, 16.201], [-0.021, 10.195, 13.974], [2.088, 3.523, 14.513], [1.987, 8.619, 14.102], [3.945, 7.683, 12.639], [9.118, 2.912, 20.556], [6.213, 4.025, 14.495], [3.124, 0.802, 20.149], [-0.07, 4.186, 15.272], [6.942, 9.313, 15.849], [5.444, 1.087, 18.725], [0.266, 7.463, 17.635], [4.124, 4.02, 12.869], [2.144, 10.265, 10.531], [7.51, 8.023, 19.89], [0.897, 8.923, 12.658], [2.363, 0.47, 15.372], [0.754, -0.081, 15.51], [7.834, 0.203, 15.559], [3.964, 7.618, 15.447], [10.401, 5.819, 14.941], [2.985, 9.835, 17.708], [4.517, 2.394, 15.863], [0.835, 6.389, 21.339], [10.16, 3.442, 13.554], [5.817, 4.206, 16.255], [6.838, 8.412, 14.442]]}, "run_times": ["melt and quench of 2 cells with the learned potential PET-MAD, 64 runs (172 atoms): 3,094 to 6,171 s each on 4 vCPUs (AMD EPYC, Intel Xeon).", "r²SCAN relaxation, 128 runs (172 atoms): 133 to 1,219 s each on 16 vCPUs (AMD EPYC, Intel Xeon).", "HSE06 single point, 4 runs (172 atoms): 680 to 1,584 s each on 16 vCPUs (AMD EPYC, Intel Xeon)."]}